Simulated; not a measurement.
{"material": "Pa-3 PdSb₂(100) on P-6m2 WC(10-10)", "family": "joints between two conductors", "design": {"substrate": "WC", "film": "PdSb2", "fit": 1}, "method": "One abrupt interface between two stoichiometric slabs in vacuum, at 0 K, with the film strained to the substrate. Indices are on the axes of each space group's standard setting. Each crystal was relaxed beforehand in r²SCAN+rVV10 in VASP. The learned potential PET-MAD ranked its faces and endings, and with D3 chose the arrangement, and but for magnetic metals and some other magnets set the film's thinning and inner displacements and each slab's far face, which DFT holds as they are. r²SCAN+rVV10 in our DFT code (PAW, 480 eV, dipole correction) relaxed up to 6 Å on each side of the interface, and the same atoms of each slab alone, for up to three pairs of endings. The values are those of the pair with the highest work of separation less the cost of its two cuts, which is the potential's less what the bare slabs gain in DFT.", "check_against_measurements": {"summary": "The works were compared with published values for 30 pairs. The 6 pairs of solid elements, whose values rest on estimated surface energies, were 0.27 J/m² off (root mean square), but the 24 of a metal on a carbide, nitride or boride, mostly measured as liquid drops and then raised by 28% (the median by which the solid metals' calculated surface energies exceed their liquids' measured surface tensions), were 1.3 J/m² too high on average, and their differences hardly beat predicting none (1.15 against 1.26 J/m²). The work functions of 41 faces, nearly all of elements, were 0.31 eV off, and 0.11 eV too low on average. Works between other compounds, and the distance, are unchecked. About a fifth of the library was added after this comparison: most of its magnets, ordered alloys and semimetals, every crystal of over 24 atoms, and those with Pr, Nd or a noble gas.", "properties": {"work of separation": {"bar": "missed, with an error in a change of 1.18 J/m², against a bar of 0.45 and 1.44 for predicting no change", "least_change_taken_as_resolved": "1.45 J/m²"}, "contact potential": {"bar": "missed, with an error in a change of 0.41 eV, against a bar of 0.30 and 0.82 for predicting no change", "least_change_taken_as_resolved": "0.45 eV"}}}, "warnings": ["Nothing tests how far the two crystals would react in time, or whether this interface could be grown. Other faces, endings or oxygen contents can give very different values."], "substrate": {"formula": "WC", "space_group": "P-6m2", "lattice_lengths_A": [2.905, 2.905, 2.833], "face": "(10-10)", "cells_in_the_ending": 1, "outer_planes_before_relaxing": "C, W at 0.8 Å, C at 2.5 Å", "on_the_relaxed_bare_face": "each element's outermost atom lies at a depth of 0.0 Å for C and 0.6 Å for W", "bare_work_function_eV": 5.46}, "film": {"formula": "PdSb2", "space_group": "Pa-3", "lattice_lengths_A": [6.495, 6.495, 6.495], "face": "(100)", "cells_in_the_ending": 1, "outer_planes_before_relaxing": "Sb₂, Pd₂ at 0.8 Å, Sb₂ at 1.6 Å", "on_the_relaxed_bare_face": "each element's outermost atom lies at a depth of 0.0 Å for Sb and 1.0 Å for Pd", "note": "The lattice lengths are the unstrained crystal's, and the bare levels the strained film's.", "bare_work_function_eV": 4.69}, "fit": "1 cell of PdSb₂(100) on 5 of WC(10-10), with [001] along [1-21-6], in 41.1 Å² and 74 atoms; the film is strained by +0.0% and −2.5% in the plane and +1.3% along its normal", "values": {"work_of_separation_J_per_m2": 1.91, "shortest_distance_across_A": 2.14, "contact_potential_eV": -0.77}, "standard_errors": {}, "definitions": {"work_of_separation_J_per_m2": "The energy to part the interface into two relaxed slabs, with the film still strained.", "shortest_distance_across_A": "The shortest distance between an atom of the substrate and one of the film.", "contact_potential_eV": "The film's work function less the substrate's, on the bare faces that join."}, "search": ["the learned potential PET-MAD, with D3's dispersion, relaxed 32 placings, and has a work of separation of 1.50 J/m² for this one", "WC ends, before relaxing and in one cell of its face, in C, W at 0.8 Å, C at 2.5 Å", "PdSb₂ ends, before relaxing and in one cell of its face, in Sb₂, Pd₂ at 0.8 Å, Sb₂ at 1.6 Å"], "other_endings": [], "bonding": "shortest distance across 2.14 Å (Sb–C, the film's atom first); contacts within 1.17 times their covalent radii and 0.7 Å of both atoms' shortest: Sb–C 4.9 per nm² at 2.14–2.19 Å, Pd–C 7.3 per nm² at 2.21–2.30 Å, Pd–W 2.4 per nm² at 2.76 Å", "structure": {"cell_A": [[-5.666, 2.905, 0.0], [-2.833, -5.81, 0.0], [0.0, 0.0, 38.4]], "symbols": "W C W C W C W C W C W C W C W C W C W C W C W C W C W C W C W C W C W C W C W C W C W C W C W C W C Sb Sb Pd Pd Sb Sb Sb Sb Pd Pd Sb Sb Sb Sb Pd Pd Sb Sb Sb Sb Pd Pd Sb Sb", "substrate_atoms": 50, "positions_from_the_learned_potential_A": [[-5.67, -2.91, 7.25], [-4.25, -1.45, 7.97], [-5.67, -1.45, 9.68], [-4.25, -2.9, 10.54], [-5.67, -2.9, 12.21], [-4.25, -1.45, 13.05], [-5.66, -1.45, 14.73], [-4.26, -2.91, 15.56], [-5.68, -2.92, 17.27], [-4.23, -1.47, 17.98], [-5.67, -0.0, 7.25], [-4.25, 1.45, 7.97], [-5.67, 1.45, 9.68], [-4.25, -0.0, 10.54], [-5.67, 0.0, 12.21], [-4.25, 1.45, 13.05], [-5.66, 1.45, 14.74], [-4.25, 0.01, 15.57], [-5.65, 0.0, 17.27], [-4.25, 1.47, 18.08], [-2.84, -2.91, 7.25], [-1.42, -1.45, 7.97], [-2.83, -1.45, 9.68], [-1.42, -2.9, 10.54], [-2.83, -2.9, 12.21], [-1.42, -1.45, 13.05], [-2.83, -1.45, 14.73], [-7.08, 0.0, 15.55], [-2.83, -2.9, 17.21], [-1.44, -1.47, 17.97], [-2.84, -0.0, 7.25], [-4.25, -4.36, 7.97], [-2.83, 1.45, 9.68], [-1.42, -0.0, 10.54], [-2.83, 0.0, 12.21], [-4.25, -4.36, 13.05], [-5.66, -4.36, 14.73], [-1.41, 0.0, 15.58], [-2.83, -0.01, 17.27], [-4.24, -4.38, 18.0], [-0.0, -0.0, 7.25], [-7.09, -1.45, 7.97], [-2.83, -4.36, 9.68], [-7.09, -2.9, 10.54], [-2.83, -5.81, 12.21], [-7.08, -1.45, 13.05], [-2.83, -4.37, 14.73], [-7.08, -2.91, 15.57], [-5.65, 2.88, 17.3], [-7.07, -1.42, 17.95], [-3.39, -0.98, 31.15], [-5.66, 1.68, 31.11], [-1.58, 0.64, 30.11], [-5.79, -0.75, 30.1], [-2.66, -3.28, 29.6], [-6.18, -3.3, 29.6], [-4.37, -0.53, 27.9], [-0.88, -0.61, 27.92], [-4.06, 1.99, 27.05], [-2.66, -2.39, 27.05], [-6.55, -1.31, 26.21], [-4.4, -4.21, 26.21], [-2.98, -1.32, 24.63], [-5.17, 1.6, 24.64], [-1.27, 0.51, 23.77], [-5.44, -0.93, 23.78], [-2.27, -3.55, 23.04], [-5.88, -3.44, 22.92], [-4.37, -0.29, 21.33], [-0.97, -0.55, 21.3], [-7.01, -3.66, 20.28], [-2.8, -1.66, 19.71], [-6.87, -0.98, 20.09], [-4.39, -3.82, 20.06]], "relaxed_positions_A": [[-5.67, -2.91, 7.25], [-4.25, -1.45, 7.97], [-5.67, -1.45, 9.68], [-4.25, -2.9, 10.54], [-5.67, -2.9, 12.21], [-4.25, -1.45, 13.05], [-5.66, -1.45, 14.73], [-4.25, -2.91, 15.55], [-5.67, -2.93, 17.24], [-4.22, -1.47, 17.92], [-5.67, -0.0, 7.25], [-4.25, 1.45, 7.97], [-5.67, 1.45, 9.68], [-4.25, -0.0, 10.54], [-5.67, 0.0, 12.21], [-4.25, 1.45, 13.05], [-5.66, 1.46, 14.73], [-4.25, 0.0, 15.57], [-5.65, -0.0, 17.25], [-4.26, 1.47, 18.01], [-2.84, -2.91, 7.25], [-1.42, -1.45, 7.97], [-2.83, -1.45, 9.68], [-1.42, -2.9, 10.54], [-2.83, -2.9, 12.21], [-1.42, -1.45, 13.05], [-2.83, -1.45, 14.72], [-7.08, 0.0, 15.55], [-2.83, -2.91, 17.17], [-1.46, -1.46, 17.92], [-2.84, -0.0, 7.25], [-4.25, -4.36, 7.97], [-2.83, 1.45, 9.68], [-1.42, -0.0, 10.54], [-2.83, 0.0, 12.21], [-4.25, -4.36, 13.05], [-5.67, -4.35, 14.73], [-1.41, -0.0, 15.57], [-2.84, -0.02, 17.24], [-4.24, -4.37, 17.96], [-0.0, -0.0, 7.25], [-7.09, -1.45, 7.97], [-2.83, -4.36, 9.68], [-7.09, -2.9, 10.54], [-2.83, -5.81, 12.21], [-7.08, -1.45, 13.05], [-2.83, -4.36, 14.72], [-7.08, -2.9, 15.57], [-5.66, 2.89, 17.27], [-7.05, -1.42, 17.92], [-3.44, -0.95, 31.12], [-5.71, 1.71, 31.08], [-1.63, 0.66, 30.08], [-5.84, -0.73, 30.07], [-2.7, -3.26, 29.57], [-6.23, -3.28, 29.58], [-4.42, -0.51, 27.87], [-0.93, -0.58, 27.89], [-4.11, 2.01, 27.02], [-2.71, -2.37, 27.03], [-6.6, -1.29, 26.19], [-4.45, -4.19, 26.19], [-3.01, -1.34, 24.61], [-5.17, 1.59, 24.6], [-1.29, 0.49, 23.77], [-5.45, -0.93, 23.75], [-2.28, -3.57, 23.07], [-5.87, -3.46, 22.91], [-4.48, -0.33, 21.28], [-1.01, -0.58, 21.3], [-7.05, -3.71, 20.23], [-2.83, -1.67, 19.64], [-6.99, -1.06, 20.08], [-4.44, -3.85, 20.02]], "largest_force_eV_per_A": 0.078}, "run_times": ["structure search with the learned potential PET-MAD and D3 (74 atoms): 116 s on 16 vCPUs (AMD EPYC).", "r²SCAN+rVV10 relaxation of a slab in our DFT code, 3 runs (24 to 74 atoms): 54 to 435 s each on 16 vCPUs (AMD EPYC, Intel Xeon).", "r²SCAN+rVV10 single point of a slab in our DFT code, 3 runs (24 to 74 atoms): 35 to 186 s each on 16 vCPUs (AMD EPYC)."]}